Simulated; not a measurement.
{"formula": "Ba4Nb2O9", "space_group": "P-3m1", "property": "band gap under pressure", "method": {"name": "r²SCAN, from cells of slightly less and more volume with the shape and atoms relaxed, at 0 K", "program": "dft", "known_error": "In our tests of r²SCAN on nine mostly stiff crystals without moments, the gap's dE/d ln V was on average 1.0 eV from the measured one and its dE/dP 7 meV per GPa, though a soft crystal's error per GPa can be many times that."}, "notes": ["The remaining notes are on the crystal's structure and ground state.", "In a wide-gap oxide of Ti, V, Nb, Ta, Mo or W, the gap in r²SCAN is typically 0 to 15% below the measured edge of absorption, by our tests."], "caution": "Some of these results are doubtful; see the notes after them.", "structure": {"cell": {"a": 5.941, "c": 8.32}, "sites": [["Ba", "1a", 0, 0, 0], ["Ba", "1b", 0, 0, 0.5], ["Ba", "2d", "1/3", "2/3", 0.2539], ["Nb", "2d", "1/3", "2/3", 0.8375], ["O", "3e", 0.5, 0, 0], ["O", "6i", 0.1747, 0.8253, 0.7251]], "relaxed_in": "r²SCAN", "starting_structure": "a calculated one from the Materials Project"}, "values": {"gap_slope_with_pressure_meV_per_GPa": 21.7, "gap_slope_with_log_volume_eV": -1.82, "least_direct_gap_slope_with_log_volume_eV": -0.54, "hydrostatic_bulk_modulus_GPa": 84.1}, "ground_state": {"method": "r²SCAN", "program": "dft", "energy_above_hull_meV_per_atom": 26, "band_gap_eV": 3.49, "magnetic_order": "none"}, "notes_on_the_results": {"notes": ["With 2% less and more volume (steps of 0.02 in ln V), and the shape and atoms relaxed, the pressure changes by +1.77 and −1.59 GPa, which is a bulk modulus of 84.1 GPa. Each 1% of volume changes a by 0.27% and c by 0.46%.", "The r²SCAN gap changes by +37 meV when squeezed and by −36 meV when stretched, so dE/d ln V is −1.82 eV and dE/dP is 21.7 meV per GPa.", "The least direct gap changes by +11 meV when squeezed and by −10 meV when stretched, so its dE/d ln V is −0.54 eV and its dE/dP is 6.4 meV per GPa.", "A slope of under 1 eV in the volume is within the method's error, so even its sign is unsure.", "The remaining notes are on the crystal's structure and ground state.", "The crystal lies 26 meV per atom above another structure of this formula, one from the Materials Project in space group P6_3/m."]}, "run_times": {"this_property": ["r²SCAN relaxation in a fixed cell, 5 runs (15 atoms, 240 k-points): from 9 s (1 step) to 15 s (5 steps) on 16 vCPUs (AMD EPYC), summing to 58 s.", "r²SCAN single point with band energies, 3 runs (15 atoms, 36 k-points): from 9 s (bands at 37 k-points) to 11 s (bands at 36 k-points) on 4 vCPUs (AMD EPYC), summing to 30 s.", "Together these used 17 vCPU-minutes."]}}